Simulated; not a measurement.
{"property": "core-level binding energies and their shifts (XPS)", "surface": "α-cristobalite SiO₂(101) with 4.9 single silanols per nm²", "species": "Hf(NEtMe)4 (tetrakis(ethylmethylamido)hafnium), after a reaction on the surface. It has become C12H34HfN4 (with H2 from the slab, bonded to the surface's O). Within the slab 2 O–H bonds opened.", "structure_from": "r²SCAN+rVV10 in our DFT code relaxed it, after a search with a learned potential. That search was for the whole adsorbate and met this product on the way, so other products may lie lower, and the barrier to it wasn't calculated. In that functional it lies at -2.95 eV from the clean slab and the free adsorbate.", "series": ["Core levels of the products of the adsorption of compounds of Hf on α-cristobalite SiO₂(101) with 4.9 single silanols per nm², changing the ligands", "Core levels of the products of the adsorption of the compounds M(NEtMe)4 on α-cristobalite SiO₂(101) with 4.9 single silanols per nm², changing the central atom M", "Core levels of the products of the adsorption of Hf(NEtMe)4 on hydroxylated crystalline oxides, changing the oxide", "Core levels of the products of the adsorption of Hf(NEtMe)4 on hydroxylated SiO₂, changing its form and face", "Core levels of the products of the adsorption of Hf(NEtMe)4 on the metals, nitrides and oxides that meet in selective deposition, changing the surface", "Core levels of the products of the adsorption of Hf(NEtMe)4 on α-cristobalite SiO₂(101), changing how the surface is ended"], "slab": "The slab was cut from the bulk crystal, with two sheets of tetrahedra. Its lowest layers are held at the bulk's places, and their cut bonds are capped with H. Its top was annealed with the learned potential PET-MAD-S 1.6, and r²SCAN+rVV10 then chose among several forms. Here its cell has 64 O, 32 Si, 48 H, Hf, 12 C and 4 N in all, on 1.63 nm², which makes 0.61 of the added species per nm².", "definition": "A binding energy is the energy that takes one electron out of that atom's core shell, with the other electrons relaxed and the nuclei held, as in the main line of an X-ray photoelectron spectrum (XPS). It counts from the clean face's vacuum level, with the substrate's own lines held where they are on the clean face, as spectra are aligned in practice. A measured spectrum counts from the sample's Fermi level, and so lies several eV lower, so it's the distances between the lines here, the substrate's included, that compare with one. A shift is this line less the other, so that a positive one is a higher binding energy. Its initial-state part is the change in the depth of the shell's Kohn–Sham level without a hole, and its final-state part is the rest, which is negative where the hole is better screened. Satellites, multiplets and vibrations are left out.", "method": "Plane-wave PAW DFT in VASP 6.6.1, in r²SCAN, HSE06 and PBEsol, all on that one structure, with a cutoff of 450 eV, real-space projectors, Gaussian smearing of 0.05 eV, the Γ point, and the Coulomb kernel cut off across the vacuum. The PAW files are O, Si_GW, H, Hf_sv_GW, C and N_GW. Each energy is the difference of two self-consistent total energies, with and without the hole (ΔSCF). The hole is spherical and has no spin, and the rest of the core is frozen. The runs have no spin. The electron leaves the slab. Our own classical correction turns the thin slab, with a hole in every cell, into a thick solid with one hole. It treats the hole as a charge in a layered dielectric (after Komsa and Pasquarello, Phys. Rev. Lett. 110, 095505, 2013), whose permittivity is the slab's own answer to a field in r²SCAN. With a hole the bands' fillings are held, with few or no empty bands, so VASP's warnings of too few bands and of their order are expected. The energy is minimised until a step gains under 3 meV, or for at most 16 steps (twice, if those still gain over 30), in PBEsol from the ground state's orbitals, and then in each other functional from the last one's. That aims at the state which grows out of the ground state, though where the hole pulls an empty level down, electrons can drift into it. Charges are Bader's, from critic2, and count the hole's own. They're only a rough guide to a shift, since a hole makes its atom's basin swell, and the border between two atoms of one element moves easily. So a species' gain of Bader electrons overstates what the hole draws from the slab, most of all where its atom is bonded to the surface. A bond here is a distance within about 0.4 Å of the sum of two covalent radii.", "scale": "The calculation gives only differences, so each functional is made to match one measured line of each element, which no shift depends on: Hf 4f7/2 at 14.2 eV from the Fermi level in hafnium (as given by the X-Ray Data Booklet), with HSE06 made to match r²SCAN on HfCl4 gas instead; N 1s at 405.52 eV in NH3 gas (as given by Jana and Herbert, 2023); C 1s at 290.84 eV in CH4 gas (as given by Wang and Chong, 2025); O 1s at 539.9 eV in H2O gas (as given by Ozaki et al., 2016); Si 2p3/2 at 107.1 eV in SiH4 gas (our estimate from the 107.3 eV that Ozaki et al., 2016 give for Si 2p, which we take for the doublet's centre). ", "known_errors": "Our lab check was on OH, water and small molecules on oxides, half of them on TiO₂. r²SCAN missed 14 measured shifts between two lines of one element in one sample by 0.30 eV on average, or 11% of their mean size (HSE06 by 0.31 eV and PBEsol by 0.29 eV), and by 1.1 at most, and had the right sign in 14 of the 14 of 0.2 eV or more. It missed 4 distances between lines of unlike elements by 0.34 eV on average, or 0.16% (HSE06 by 0.26 eV and PBEsol by 0.53 eV), and by 0.5 at most. That met our own marks. It had no case like this one, with such a species on this sort of substrate, so these values' errors may be larger. A transition metal's own line in a compound is less sure: r²SCAN missed 6 measured shifts of Ti, Cr, Fe and Co between gases by 0.45 eV on average, or 18% (HSE06 by 0.30 eV). The scale of Hf is set in a metallic crystal, and carries over to other materials less well. On such scales r²SCAN's binding energies of gases were off from measurements by -0.1 to +0.1 eV for Sn, -1.2 to -0.3 eV for Ti, -1.1 to -0.3 eV for Cr, +0.3 to +0.4 eV for Fe and +0.2 to +0.9 eV for Co (at most 0.3%), and no other element was tested. A distance between such a line and another element's has that error too, and shifts between like compounds should be surer. On the molecules by which we chose the PAW files, r²SCAN's shifts differed on average from those of all-electron PySCF, whose whole core relaxes, by 0.04 eV for Hf (2%; 3 molecules; 0.25 eV in the final-state part alone), 0.04 eV for N (1%; 8 molecules; 0.02 eV in the final-state part alone), 0.05 eV for C (1%; 10 molecules; 0.03 eV in the final-state part alone), 0.03 eV for O (2%; 8 molecules; 0.05 eV in the final-state part alone) and 0.18 eV for Si (7%; 6 molecules; 0.11 eV in the final-state part alone). In tests on a few insulators and semiconductors, a line moved by 0.03 eV on average and 0.16 at most with the holes twice as far apart, at the same coverage (21 holes, in PBEsol); by 0.03 eV on average and 0.10 at most with a thicker slab (9 holes, in PBEsol); by 0.01 eV on average and 0.08 at most with a finer k-mesh (15 holes, in PBEsol); by 0.03 eV on average and 0.13 at most with a cutoff of 600 eV and exact projectors (9 holes, in r²SCAN). Between our thin slabs of one compound, the distance of the substrate's own lines from each other varies by up to about 0.4 eV (0.7 in SrTiO₃). No shift of a surface species from a free molecule was checked against measurements, and such a one also has the error of the face's vacuum level. The lines are for this coverage, and include the field of the species in the other cells. In three PBEsol tests outside metals, a quarter of the coverage moved a line by 0.14 to 0.37 eV, or 14 to 27% of the species' change to the vacuum level. A line also depends on its structure: bonds 0.02 Å shorter moved one molecule's Hf 4f by 0.22 eV.", "substrate": {"about": "Its own lines are of a hole on one atom near the clean slab's middle, which is only 4 Å under its outermost atoms, moved by their initial-state shifts to the mean of that element's atoms there.", "binding_energy_eV": {"Si 2p3/2": {"r²SCAN": 108.64, "HSE06": 108.69, "PBEsol": 108.4}, "O 1s": {"r²SCAN": 537.97, "HSE06": 537.95, "PBEsol": 537.94}}, "electronic_permittivity_in_the_slab's_middle_in_r²SCAN": 2.2, "change_of_the_vacuum_level_from_the_clean_face's_in_r²SCAN_eV": -1.44}, "lines": [{"line": "Hf 4f7/2", "atom": "Hf1", "which_is": "Hf in C12H34HfN4, bonded to 4 N, and to O of the surface", "atoms_like_it_with_itself": 1, "bond_lengths_ang": {"N": [2.01, 2.01, 2.3, 2.41], "surface O": [1.99]}, "height_over_the_clean_face's_outermost_heavy_atom_ang": 2.0, "binding_energy_eV": {"r²SCAN": 21.9, "HSE06": 21.92, "PBEsol": 21.55}, "shifts": [{"from": "free Hf(NEtMe)4's Hf bonded to 4 N", "eV": {"r²SCAN": 1.76, "HSE06": 1.79, "PBEsol": 1.69}, "initial-state_part_in_r²SCAN_eV": 2.19, "final-state_part_in_r²SCAN_eV": -0.43}], "in_r²SCAN": {"bader_charge_without_and_with_the_hole_e": [2.42, 2.45], "species'_gain_of_bader_electrons_with_the_hole": 0.2, "correction_for_the_hole's_images_already_included_eV": 2.3}}, {"line": "N 1s", "atom": "N2", "which_is": "N in C12H34HfN4, bonded to H, 2 C and Hf", "atoms_like_it_with_itself": 1, "bond_lengths_ang": {"H": [1.06], "C": [1.48, 1.48], "Hf": [2.3]}, "hydrogen_bonds": ["donated to O, 1.64 Å from the H"], "height_over_the_clean_face's_outermost_heavy_atom_ang": 1.8, "binding_energy_eV": {"r²SCAN": 405.06, "HSE06": 405.18, "PBEsol": 405.11}, "shifts": [{"from": "free Hf(NEtMe)4's N bonded to 2 C and Hf", "eV": {"r²SCAN": 2.3, "HSE06": 2.37, "PBEsol": 2.17}, "initial-state_part_in_r²SCAN_eV": 2.45, "final-state_part_in_r²SCAN_eV": -0.15}], "in_r²SCAN": {"bader_charge_without_and_with_the_hole_e": [-1.26, -1.23], "species'_gain_of_bader_electrons_with_the_hole": 0.11, "correction_for_the_hole's_images_already_included_eV": 2.28}}, {"line": "N 1s", "atom": "N3", "which_is": "N in C12H34HfN4, bonded to H, 2 C and Hf", "atoms_like_it_with_itself": 1, "bond_lengths_ang": {"H": [1.02], "C": [1.48, 1.49], "Hf": [2.41]}, "hydrogen_bonds": ["donated to O, 1.99 Å from the H"], "height_over_the_clean_face's_outermost_heavy_atom_ang": 1.6, "binding_energy_eV": {"r²SCAN": 405.72, "HSE06": 405.83, "PBEsol": 405.72}, "shifts": [{"from": "free Hf(NEtMe)4's N bonded to 2 C and Hf", "eV": {"r²SCAN": 2.97, "HSE06": 3.02, "PBEsol": 2.79}, "initial-state_part_in_r²SCAN_eV": 2.98, "final-state_part_in_r²SCAN_eV": -0.01}], "in_r²SCAN": {"bader_charge_without_and_with_the_hole_e": [-1.24, -1.23], "species'_gain_of_bader_electrons_with_the_hole": 0.08, "correction_for_the_hole's_images_already_included_eV": 2.25}}, {"line": "C 1s", "atom": "C4", "which_is": "C in C12H34HfN4, bonded to 3 H and N", "atoms_like_it_with_itself": 3, "bond_lengths_ang": {"H": [1.09, 1.09, 1.09], "N": [1.48]}, "height_over_the_clean_face's_outermost_heavy_atom_ang": 1.7, "binding_energy_eV": {"r²SCAN": 291.43, "HSE06": 291.48, "PBEsol": 291.34}, "shifts": [{"from": "free Hf(NEtMe)4's C bonded to 3 H and N (the mean of 4 such atoms, at 290.79 eV in r²SCAN, which lie from 290.73 to 290.92)", "eV": {"r²SCAN": 0.64, "HSE06": 0.67, "PBEsol": 0.58}, "initial-state_part_in_r²SCAN_eV": 1.17, "final-state_part_in_r²SCAN_eV": -0.53}], "in_r²SCAN": {"bader_charge_without_and_with_the_hole_e": [0.4, -0.79], "species'_gain_of_bader_electrons_with_the_hole": 0.07, "range_of_the_like_atoms'_initial-state_shifts_from_this_one_eV": [-0.03, 0.27], "correction_for_the_hole's_images_already_included_eV": 2.27}}, {"line": "C 1s", "atom": "C5", "which_is": "C in C12H34HfN4, bonded to 3 H and N", "atoms_like_it_with_itself": 1, "bond_lengths_ang": {"H": [1.1, 1.1, 1.1], "N": [1.45]}, "height_over_the_clean_face's_outermost_heavy_atom_ang": 4.7, "binding_energy_eV": {"r²SCAN": 292.11, "HSE06": 292.14, "PBEsol": 292.03}, "shifts": [{"from": "free Hf(NEtMe)4's C bonded to 3 H and N (the mean of 4 such atoms, at 290.79 eV in r²SCAN, which lie from 290.73 to 290.92)", "eV": {"r²SCAN": 1.32, "HSE06": 1.33, "PBEsol": 1.27}, "initial-state_part_in_r²SCAN_eV": 1.81, "final-state_part_in_r²SCAN_eV": -0.49}], "in_r²SCAN": {"bader_charge_without_and_with_the_hole_e": [0.37, -0.76], "species'_gain_of_bader_electrons_with_the_hole": 0.1, "correction_for_the_hole's_images_already_included_eV": 2.43}}, {"line": "N 1s", "atom": "N6", "which_is": "N in C12H34HfN4, bonded to 2 C and Hf", "atoms_like_it_with_itself": 2, "bond_lengths_ang": {"C": [1.45, 1.46], "Hf": [2.01]}, "height_over_the_clean_face's_outermost_heavy_atom_ang": 2.5, "binding_energy_eV": {"r²SCAN": 403.81, "HSE06": 403.86, "PBEsol": 403.95}, "shifts": [{"from": "free Hf(NEtMe)4's N bonded to 2 C and Hf", "eV": {"r²SCAN": 1.06, "HSE06": 1.05, "PBEsol": 1.01}, "initial-state_part_in_r²SCAN_eV": 1.61, "final-state_part_in_r²SCAN_eV": -0.55}], "in_r²SCAN": {"bader_charge_without_and_with_the_hole_e": [-1.3, -1.2], "species'_gain_of_bader_electrons_with_the_hole": 0.11, "range_of_the_like_atoms'_initial-state_shifts_from_this_one_eV": [0.0, 0.23], "correction_for_the_hole's_images_already_included_eV": 2.31}}, {"line": "C 1s", "atom": "C7", "which_is": "C in C12H34HfN4, bonded to 2 H, N and C", "atoms_like_it_with_itself": 4, "bond_lengths_ang": {"H": [1.09, 1.1], "N": [1.49], "C": [1.51]}, "height_over_the_clean_face's_outermost_heavy_atom_ang": 2.0, "binding_energy_eV": {"r²SCAN": 291.87, "HSE06": 291.94, "PBEsol": 291.81}, "shifts": [{"from": "free Hf(NEtMe)4's C bonded to 2 H, N and C", "eV": {"r²SCAN": 1.06, "HSE06": 1.08, "PBEsol": 0.98}, "initial-state_part_in_r²SCAN_eV": 1.56, "final-state_part_in_r²SCAN_eV": -0.5}], "in_r²SCAN": {"bader_charge_without_and_with_the_hole_e": [0.31, -0.8], "species'_gain_of_bader_electrons_with_the_hole": 0.07, "range_of_the_like_atoms'_initial-state_shifts_from_this_one_eV": [-0.16, 0.08], "correction_for_the_hole's_images_already_included_eV": 2.26}}, {"line": "C 1s", "atom": "C8", "which_is": "C in C12H34HfN4, bonded to 3 H and C", "atoms_like_it_with_itself": 4, "bond_lengths_ang": {"H": [1.09, 1.09, 1.09], "C": [1.53]}, "height_over_the_clean_face's_outermost_heavy_atom_ang": 4.3, "binding_energy_eV": {"r²SCAN": 291.1, "HSE06": 291.13, "PBEsol": 291.08}, "shifts": [{"from": "free Hf(NEtMe)4's C bonded to 3 H and C", "eV": {"r²SCAN": 1.0, "HSE06": 1.02, "PBEsol": 0.98}, "initial-state_part_in_r²SCAN_eV": 1.5, "final-state_part_in_r²SCAN_eV": -0.5}], "in_r²SCAN": {"bader_charge_without_and_with_the_hole_e": [0.04, -1.08], "species'_gain_of_bader_electrons_with_the_hole": 0.08, "range_of_the_like_atoms'_initial-state_shifts_from_this_one_eV": [-0.32, 0.06], "correction_for_the_hole's_images_already_included_eV": 2.43}}, {"line": "O 1s", "atom": "O9", "which_is": "surface O bonded to Si, and to Hf of the species", "atoms_like_it_with_itself": 1, "bond_lengths_ang": {"Si": [1.61], "species Hf": [1.99]}, "height_over_the_clean_face's_outermost_heavy_atom_ang": 0.1, "binding_energy_eV": {"r²SCAN": 536.96, "HSE06": 536.96, "PBEsol": 536.99}, "shifts": [{"from": "the substrate's own line", "eV": {"r²SCAN": -1.01, "HSE06": -0.99, "PBEsol": -0.95}, "initial-state_part_in_r²SCAN_eV": -0.23, "final-state_part_in_r²SCAN_eV": -0.78}], "in_r²SCAN": {"bader_charge_without_and_with_the_hole_e": [-1.47, -0.84], "correction_for_the_hole's_images_already_included_eV": 2.19}}, {"line": "O 1s", "atom": "O10", "which_is": "surface O bonded to Si", "atoms_like_it_with_itself": 1, "bond_lengths_ang": {"Si": [1.58]}, "hydrogen_bonds": ["accepted from O, 1.70 Å from the H", "accepted from N, 1.64 Å from the H"], "height_over_the_clean_face's_outermost_heavy_atom_ang": -0.5, "binding_energy_eV": {"r²SCAN": 535.17, "HSE06": 535.1, "PBEsol": 535.29}, "shifts": [{"from": "the substrate's own line", "eV": {"r²SCAN": -2.8, "HSE06": -2.85, "PBEsol": -2.65}, "initial-state_part_in_r²SCAN_eV": -2.11, "final-state_part_in_r²SCAN_eV": -0.69}], "in_r²SCAN": {"bader_charge_without_and_with_the_hole_e": [-1.54, -0.86], "correction_for_the_hole's_images_already_included_eV": 2.12}}], "agreement_of_the_functionals": {"shifts_whose_sign_they_agree_on": 10, "shifts_whose_sign_they_disagree_on": 0, "their_mean_span": "0.11 eV, or 7% of the shifts' mean size"}, "clean_face's_top_atoms'_binding_energies_in_r²SCAN_eV": ["O bonded to H and Si, 0.3 Å deep: 538.52", "O bonded to 2 Si, 1.3 Å deep: 538.13", "O bonded to 2 Si, 1.9 Å deep: 538.04", "O bonded to 2 Si, 2.9 Å deep: 537.98"], "structure": {"about": "In Å, with z along the outward normal. The atoms with lines are numbered, and the rest of the species and the slab's nearest atoms follow.", "cell_ang": [[12.857, 0.0, 0.0], [-2.052, 12.692, 0.0], [0.0, 0.0, 24.0]], "atoms": ["Hf1 0.00 0.00 0.00", "N2 -2.08 -0.97 -0.19", "N3 2.15 1.00 -0.43", "C4 -2.04 -2.45 -0.27", "C5 0.98 -0.44 2.75", "N6 -0.76 1.78 0.54", "C7 3.32 0.23 0.06", "C8 -0.42 3.50 2.33", "O9 0.19 -0.65 -1.87", "O10 -3.44 -0.64 -2.46", "H -2.46 -0.72 -1.14", "H 2.18 0.94 -1.45", "C -1.24 2.32 1.80", "C -1.04 2.66 -0.59", "H 0.60 3.20 2.55", "H -0.38 4.31 1.61", "H -0.87 3.88 3.25", "H -2.28 2.63 1.68", "H -1.24 1.52 2.55", "H -0.76 2.19 -1.54", "H -2.11 2.88 -0.67", "H -0.50 3.61 -0.55", "C 0.41 -3.37 2.63", "C 1.07 -2.54 1.53", "N 0.67 -1.14 1.52", "H -0.68 -3.29 2.59", "H 0.74 -3.06 3.62", "H 0.68 -4.43 2.51", "H 2.16 -2.62 1.64", "H 0.83 -2.98 0.56", "H 0.33 -0.73 3.59", "H 0.86 0.64 2.61", "H 2.02 -0.61 3.06", "C -2.94 -0.95 2.17", "C -3.15 -0.52 0.73", "H -1.95 -0.67 2.54", "H -3.04 -2.03 2.29", "H -3.69 -0.47 2.81", "H -4.10 -0.90 0.35", "H -3.18 0.57 0.66", "H -1.42 -2.74 -1.11", "H -3.04 -2.85 -0.45", "H -1.64 -2.88 0.65", "C 3.46 -1.07 -0.70", "C 2.32 2.43 -0.10", "H 4.32 -1.64 -0.34", "H 3.62 -0.87 -1.76", "H 2.58 -1.71 -0.61", "H 4.22 0.83 -0.08", "H 3.19 0.06 1.13", "H 3.29 2.80 -0.45", "H 2.26 2.56 0.98", "H 1.54 3.03 -0.57", "Si -3.53 -1.56 -3.73", "Si 0.30 -0.08 -3.37", "H -3.70 1.03 -2.25", "O 1.56 0.97 -3.34", "H 0.45 -3.32 -2.16", "O -3.84 2.02 -2.13", "O -2.89 -0.74 -5.02", "O 2.73 -2.42 -3.72", "O -1.02 0.76 -3.77", "O 0.45 -4.28 -2.23", "O 0.53 -1.26 -4.44", "O 5.33 -2.22 -3.31", "O -5.02 -2.08 -4.16", "O -2.71 -3.00 -3.69", "O 3.98 -3.93 -1.91", "O -2.21 3.93 -3.30", "O 1.99 5.29 -2.27", "Si 4.09 -3.24 -3.37", "Si 2.62 1.74 -4.28", "O 4.07 1.13 -3.94", "O 5.91 2.11 -2.29", "Si -2.17 0.69 -4.92", "Si -3.48 2.92 -3.44", "H 2.88 5.54 -2.01"]}, "run_times": ["the ground state of a slab in VASP, in PBEsol and then r²SCAN and then HSE06, with its answer to a field (161 atoms): 2,717 s on 16 vCPUs (Intel Xeon).", "a core hole of a slab in VASP, in PBEsol and then r²SCAN and then HSE06, 10 runs (161 atoms): 1,153 to 1,888 s each on 16 vCPUs (AMD EPYC, Intel Xeon)."]}